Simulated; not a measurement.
{"formula": "YSb3Te6", "space_group": "P2_1/m", "property": "refractive index and optical absorption", "method": {"name": "r²SCAN+rVV10 by independent particles, moved to HSE06's gap, without excitons, local fields, phonons or spin–orbit coupling", "program": "dft", "known_error": "In our tests on 54 crystals with direct gaps over 1.2 eV, it missed the refractive index measured below the gap by 3% on average, while Abbe numbers were about a quarter too high, and absorption near the edge was often only half the measured."}, "notes": ["If p, d or f levels of Sb and Te form a band edge, spin–orbit coupling mixes them, which can brighten a weak or forbidden transition, though not one that parity forbids, and can shrink the spread between polarisations.", "Coordinates of k are in the reciprocal axes of the conventional cell.", "The remaining notes are on the crystal's structure and ground state.", "Without spin–orbit coupling, a narrow gap in r²SCAN+rVV10 of a compound of Sb, Te, Hg or Tl can be too wide as well as too narrow.", "With spin–orbit coupling a gap in r²SCAN+rVV10 is usually too narrow, so it needn't be nearer the real one than the gap without."], "caution": "Some of these results are doubtful; see the notes after them.", "structure": {"cell": {"a": 12.932, "b": 4.229, "c": 12.899, "beta": 109.24}, "sites": [["Y", "2e", 0.1919, 0.25, 0.0413], ["Sb", "2e", 0.343, 0.25, 0.4481], ["Sb", "2e", 0.6037, 0.25, 0.1428], ["Sb", "2e", 0.9577, 0.25, 0.6964], ["Te", "2e", 0.1258, 0.25, 0.4742], ["Te", "2e", 0.2359, 0.25, 0.8026], ["Te", "2e", 0.5715, 0.25, 0.3904], ["Te", "2e", 0.6109, 0.25, 0.9227], ["Te", "2e", 0.7641, 0.25, 0.7572], ["Te", "2e", 0.9713, 0.25, 0.1053]], "relaxed_in": "r²SCAN+rVV10", "starting_structure": "a calculated one from the Alexandria database"}, "values": {"refractive_index_at_long_wavelengths": 4.32, "electronic_permittivity": 18.6, "refractive_index_at_589_nm": 5.0, "refractive_index_at_589_nm_by_polarisation": {"along b": 4.82, "at 31° from a": 4.86, "at 12° from c": 5.31}, "birefringence_at_long_wavelengths": 0.164, "birefringence_at_589_nm": 0.49, "abbe_number": null, "onset_of_direct_absorption_at_1_per_μm_eV": 0.91, "onset_above_band_gap_eV": 0.21, "onset_of_direct_absorption_at_10_per_μm_eV": 1.24, "direct_absorption_at_589_nm_per_μm": 42, "efficiency_of_an_ideal_solar_cell_0.5_μm_thick_by_direct_absorption_percent": 19.4}, "ground_state": {"method": "r²SCAN+rVV10", "program": "dft", "energy_above_hull_meV_per_atom": 33, "magnetic_order": "none"}, "notes_on_the_results": {"notes": ["Every transition is moved up by 0.21 eV, which makes the least direct gap 0.80 eV, as in HSE06. The band gap in HSE06 is 0.70 eV, and without phonons nothing is absorbed between the two.", "The transition across r²SCAN+rVV10's least direct gap, at a point near k = (0.04, 0, 0.41), is weak: its Kane energy 2|p|²/m is 0.08 eV, as a mean over polarisations. The first transition at that point whose mean Kane energy is 1 eV or more lies 0.45 eV higher.", "Some polarisation reaches 1 per μm at 0.87 eV, and at 1.00 eV all of them do, a spread of 0.13 eV. The first polarisation lies nearly perpendicular to the bc plane and the last perpendicular to the ab plane, 73° apart.", "Up to 8 eV, the mean ε₂, smoothed by 0.1 eV, has a peak of 26 at 2.6 eV.", "Light of 589 nm lies above the direct gap, so the index there is the real part of a complex one, which we haven't tested and which can change fast with the wavelength. The mean index doesn't rise from 656 nm to 486, where it is 5.10 and 4.52, so it has no Abbe number.", "Sunlight (AM1.5G) offers 60.8 mA/cm² above the band gap of 0.70 eV, of which a film 500 nm thick on a mirror, with no reflection at its front, absorbs 50.6 by direct transitions. With only the radiative loss of a perfect absorber with that gap, a film's efficiency would be 19.4%.", "Spin–orbit coupling, which is left out, narrows the least direct gap by 0.14 eV, and may move the onsets by as much.", "The onsets share the error of HSE06's gap. In our tests on 27 semiconductors to which it gave under 1 eV, HSE06 missed the measured gap by 0.2 eV on average.", "The remaining notes are on the crystal's structure and ground state.", "The ground state's band edges weren't searched for again with spin–orbit coupling, so its gap with that may be too wide."]}, "run_times": {"this_property": ["HSE06 single point with band energies (20 atoms, 18 k-points, bands at 6 k-points): 54 s on 32 vCPUs (AMD EPYC).", "r²SCAN+rVV10 single point with independent-particle optics (20 atoms, 56 k-points, 28-point k-mesh for the optics, 277 bands, k·p interpolation between the k-points): 46 s on 16 vCPUs (AMD EPYC).", "r²SCAN+rVV10 single point with independent-particle optics (20 atoms, 56 k-points, 1 k-point for the optics, 43 empty bands): 33 s on 16 vCPUs (AMD EPYC).", "Together these used 50 vCPU-minutes."]}}